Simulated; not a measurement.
{"formula": "BaPdF4", "space_group": "Fddd", "property": "band gap", "method": {"name": "HSE06, without phonons or spin–orbit coupling, but for the values that name the coupling", "program": "dft", "known_error": "We have no test on such crystals, and in our tests on nine compounds of Pd, Pt or Ir without moments, none an oxide, fluoride or chloride, HSE06 missed the measured gap by 0.3 eV on average, either way."}, "notes": ["If this gap lies between the filled and the empty d levels of Pd, excitations within that shell can absorb light far below it.", "HSE06's band edges were sought on its k-mesh, at points where the ground state's bands lie at or near their edges, and where its own levels pointed to a narrower gap. So a place that symmetry doesn't fix is usually taken from those bands, and is only rough.", "Coordinates of k are in the reciprocal axes of the conventional cell."], "caution": "The crystal's structure or ground state is in some doubt; see the notes after the results.", "values": {"band_gap_eV": 3.5, "gap_type": "indirect", "valence_top_at": "zone-boundary point k = (0, 0, 1)", "conduction_bottom_at": "near k = (0, 0.75, 0)", "least_direct_gap_eV": 3.63, "least_direct_gap_at": "near k = (0, 0, 0.78)", "band_gap_with_spin_orbit_eV": 3.46}, "structure": {"origin_choice": 2, "cell": {"a": 7.407, "b": 9.3, "c": 11.935}, "sites": [["Ba", "8a", 0.125, 0.125, 0.125], ["Pd", "8b", 0.125, 0.125, 0.625], ["F", "32h", 0.07, 0.354, 0.9904]], "relaxed_in": "r²SCAN", "starting_structure": "a calculated one from the Alexandria database"}, "ground_state": {"method": "r²SCAN", "program": "dft", "energy_above_hull_meV_per_atom": 75, "band_gap_eV": 1.58, "magnetic_order": "none"}, "notes_on_the_results": {"notes": ["The gap with spin–orbit coupling is HSE06's, less the 0.04 eV that the coupling takes from the gap in r²SCAN on this structure.", "The remaining notes are on the crystal's structure and ground state.", "The crystal lies 75 meV per atom above another structure of this formula, one from the Materials Project in space group I4/mcm."]}, "run_times": {"this_property": ["HSE06 single point with band energies (12 atoms, 45 k-points, bands at 6 k-points): 18 s on 16 vCPUs (AMD EPYC).", "r²SCAN+SOC single point with band energies (12 atoms, 45 k-points, with a search for the band edges over many further k-points): 17 s on 16 vCPUs (AMD EPYC).", "Together these used 9.3 vCPU-minutes.", "Of these, the runs added for a study of the band edges with spin–orbit coupling (methods run: r²SCAN+SOC) used 4.5 vCPU-minutes.", "A calculation may also rest on runs that weren't added for it."]}}